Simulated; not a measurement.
{"material": "amorphous Zr₈₀Cu₂₀", "nominal_atomic_percent": {"Cu": 20.0, "Zr": 80.0}, "how_its_cells_were_made": "The learned potential PET-MAD-S 1.6 cooled 6 melts of about 100 atoms (starting temperature 1800 to 2000 K) at 14 to 45 K/ps, with its pressure corrected to DFT's, to 45% of their starting temperature, and then to 300 K in a few ps. VASP, in r²SCAN at one k-point, without spin, then relaxed each glass's atoms and volume at 0 K. So fast a quench leaves more disorder than a real glass has, and the composition may really crystallise or unmix.", "cell": "Number 4 of 6. One cell's values scatter about the glass's.", "atoms_in_the_cell": {"Cu": 20, "Zr": 80}, "structure": {"method": "A learned potential's quench, relaxed in r²SCAN by VASP.", "cubic_cell_side_angstrom": 12.8, "positions_angstrom": {"Cu": [[11.23, 11.92, 2.51], [8.16, 9.39, 7.61], [8.88, 12.25, 1.86], [9.5, 5.1, 3.97], [11.92, 11.64, 10.54], [1.23, 8.68, 0.61], [7.1, 11.82, 3.65], [10.22, 8.43, 8.32], [2.51, 4.91, 2.42], [7.77, 11.77, 10.92], [0.13, 9.55, 11.49], [11.03, 2.24, 5.87], [1.19, 7.66, 4.85], [4.66, 0.78, 7.91], [9.23, 7.72, 6.06], [0.18, 0.98, 2.01], [8.2, 0.68, 12.56], [7.35, 4.48, 2.95], [0.44, 7.45, 9.65], [8.16, 11.33, 5.99]], "Zr": [[5.58, 6.8, 10.36], [10.8, 7.45, 3.96], [2.35, 11.77, 3.25], [2.54, 0.9, 0.59], [3.09, 3.7, 12.51], [4.82, 6.43, 3.3], [4.95, 11.34, 10.74], [10.13, 11.24, 12.45], [10.82, 10.47, 6.07], [10.03, 1.01, 10.41], [3.53, 10.77, 0.59], [5.81, 3.97, 10.87], [9.58, 0.26, 4.5], [6.29, 5.72, 0.61], [12.11, 7.71, 6.63], [6.6, 11.51, 0.77], [6.87, 1.28, 9.95], [11.55, 2.89, 8.46], [0.98, 3.7, 10.31], [4.98, 3.38, 5.15], [0.12, 1.2, 11.48], [1.7, 0.91, 8.42], [4.81, 0.59, 2.94], [2.41, 8.01, 7.84], [0.26, 3.61, 1.03], [9.04, 1.11, 7.56], [0.43, 11.41, 0.69], [12.8, 9.92, 8.75], [6.6, 11.6, 8.14], [0.74, 5.34, 7.71], [4.85, 11.17, 5.17], [0.49, 6.6, 2.37], [10.68, 1.29, 0.75], [10.65, 8.45, 11.02], [6.48, 0.8, 5.84], [10.21, 5.07, 6.64], [7.92, 6.73, 8.35], [8.03, 7.19, 2.77], [7.1, 5.86, 5.41], [0.98, 2.87, 6.24], [3.26, 6.64, 0.4], [2.99, 0.7, 5.66], [3.73, 1.53, 10.38], [7.65, 9.15, 10.4], [2.59, 5.35, 5.15], [12.44, 4.78, 4.54], [10.95, 3.82, 11.58], [7.64, 1.73, 2.51], [1.26, 10.64, 6.05], [3.4, 11.05, 8.04], [8.27, 2.99, 5.27], [8.58, 6.22, 11.57], [1.89, 11.7, 10.74], [3.41, 3.46, 8.08], [4.77, 6.03, 7.27], [6.43, 3.41, 7.71], [9.68, 11.07, 8.97], [8.42, 8.98, 0.46], [8.27, 3.37, 0.05], [10.45, 5.59, 1.32], [2.81, 5.87, 10.18], [5.36, 8.86, 8.29], [4.96, 3.57, 2.16], [0.2, 6.36, 12.09], [8.76, 3.91, 9.33], [9.23, 10.08, 3.3], [5.5, 8.67, 12.71], [6.98, 8.95, 5.34], [11.3, 8.63, 1.17], [2.74, 8.83, 10.94], [10.66, 2.8, 3.15], [2.65, 8.71, 2.72], [10.97, 5.94, 9.35], [12.7, 0.38, 4.62], [5.5, 1.52, 12.76], [2.13, 2.47, 3.39], [5.63, 9.37, 2.78], [3.83, 8.48, 5.47], [12.61, 9.86, 3.53], [11.92, 12.75, 7.78]]}}, "density": {"method": "The volume that VASP's r²SCAN gave after the learned potential's quench.", "known_error": "Against 31 measured amorphous metals it was 3% high on average, and its root-mean-square error in a change was 9%.", "g_per_cm3": 6.78}, "resistivity": {"method": "Calculated by the Kubo–Greenwood formula, in r²SCAN without spin, by our plane-wave PAW DFT code, at 500 eV on a shifted 3×3×3 mesh. The formula's delta function is broadened to a half-width of 0.1 eV at 1/e of its height. The conductivity is averaged over the axes. The structure is VASP's relaxed one, with no thermal motion, so the temperature enters only by the Fermi function. Spin–orbit coupling, localisation beyond the cell, and a real sample's impurities, voids and surfaces are left out.", "known_error": "It narrowly missed our bar on 93 measured amorphous metals with under 40% of Mn, Fe and Co. It was about 10% low on average, and the root-mean-square error of the logarithm was 26% (32% among films), against 53% for one constant. By a split made afterwards, the 71 that are based on transition metals give 21% against 28%, with 83% of clearly different pairs in the right order, where our bar is 85%. All ten that measure over 300 µΩ cm came out at 0.4 to 0.7 of that. Only one of the 93 held nitrogen, and none was a boride or phosphide of an early transition metal.", "at_300_k_microohm_cm": 157.0, "at_other_broadenings_microohm_cm": {"0.05 eV": 157.0, "0.2 eV": 153.0, "0.4 eV": 147.0}, "notes_on_the_results": {"cautions": ["Among the checked alloys that were calculated at 100 to 200 µΩ cm, one constant did as well as this method (22%), so a small difference from another such alloy may not be real."]}}, "density_of_states": {"method": "Our sums over the same levels, in r²SCAN without spin, by our plane-wave PAW DFT code, each broadened by exp(−x²/s²) with s = 0.15 eV, and counting both spins.", "known_error": "It wasn't checked against measurements. A measured Sommerfeld coefficient is larger than the bare one, by the electrons' coupling to vibrations and spins.", "at_the_fermi_level_per_ev_and_atom": 1.0}, "run_times": ["r²SCAN ground state and Kubo–Greenwood sums in our DFT code (100 atoms): 412 s on 16 vCPUs (AMD EPYC)."]}